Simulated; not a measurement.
{"formula": "YAu5", "space_group": "Cm", "property": "orbital make-up of the electronic states", "method": {"name": "r²SCAN, with Löwdin's projections of the states", "program": "our DFT code", "known_error": "In our tests on 61 crystals, our DFT code and VASP agreed within 0.05 eV on a centre and 1 point on a share nine times in ten, but another choice of orbitals often changes a share by 10 to 60% of itself, and typically moves a centre by 0.1 eV, or by 0.3 for an early metal's d and 0.7 for a metal's p."}, "notes": ["Our DFT code projects the states on free atoms' orbitals, made orthogonal by Löwdin's method, and our own script averages over energy, so counts and shares are approximate.", "A shell's centre is the mean energy of the middle 80% of its filled states, over all its element's atoms, and its marks are the means around their 10% and 90% points. Its count includes its share of the bonds, so a formally empty shell has one too.", "Energies are from the Fermi level, and states are counted down to −12 eV, or −17 for Y 4d. A shell may have gaps between its marks, so its centre is a mean and needn't be a level. Weight in a distant band can pull a mark far out, and the centre too.", "Densities of states are of both spins, and are converged to about 5%, except beside narrow peaks and in dips. Those at the Fermi level are averaged over about 0.1 eV, so beside a steep edge they take in its tail.", "The d shell of Y is wide enough to take in part of the neighbours' states, so its weight in the filled states and at the Fermi level can be too high.", "These states are calculated without spin–orbit coupling, which would split Au 5d."], "caution": "Some of these results are doubtful; see the notes after them.", "values": {"filled_shells": {"Y 4d": {"electrons_per_atom": 2.1, "centre_eV": -3.27, "lower_mark_eV": -6.6, "upper_mark_eV": -0.2}, "Au 5d": {"electrons_per_atom": 9.7, "centre_eV": -4.71, "lower_mark_eV": -6.6, "upper_mark_eV": -2.9}}, "states_at_the_fermi_level_per_eV_per_atom": 0.5, "mean_states_per_eV_per_atom_in_ranges_from_the_fermi_level": {"−1.5 to 0 eV": 0.28, "−0.3 to 0 eV": 0.49, "0 to 0.3 eV": 0.49, "0 to 1.5 eV": 0.29}, "shares_at_the_fermi_level_percent": {"Y 4d": 30, "Au 5d": 21, "the rest": 48}, "states_at_the_fermi_level_per_eV_per_atom_of_its_element": {"Y 4d": 0.91, "Au 5d": 0.13}}, "structure": {"cell": {"a": 9.481, "b": 5.46, "c": 5.476, "beta": 124.56}, "sites": [["Y", "2a", 0, 0, 0], ["Au", "2a", 0.2423, 0, 0.7438], ["Au", "2a", 0.5946, 0, 0.3223], ["Au", "2a", 0.6424, 0, 0.8681], ["Au", "4b", 0.3696, 0.25, 0.3948]], "relaxed_in": "r²SCAN", "starting_structure": "a calculated one from the Alexandria database"}, "ground_state": {"method": "r²SCAN", "program": "our DFT code", "energy_above_hull_meV_per_atom": 50, "magnetic_order": "none"}, "notes_on_the_results": {"notes": ["Within 1.5 eV of the Fermi level the density of states, per eV and atom and averaged over about 0.1 eV, is highest (0.53) at −0.25 eV. It stays above half of that from −0.62 to +0.62 eV. Within 1.5 eV of the Fermi level it is lowest (0.069) at +1.00 eV.", "The rest of the states lies in shells that aren't named, such as most elements' outer s, or in no orbital, as between the atoms. At the Fermi level it is so large that the named shells are a poor description. Most metals' empty p shells aren't projected on, so their neighbours' counts and shares take in part of that weight."]}, "run_times": {"this_property": ["Our DFT code, r²SCAN single point with density of states (6 atoms, 648 k-points, 4,335-point k-mesh for the density of states): 48 s on 16 vCPUs (AMD EPYC)."]}}